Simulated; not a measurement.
{"formula": "Cs2RbUF8", "space_group": "I-4m2", "property": "effective masses", "method": {"name": "r²SCAN+U without spin–orbit coupling or phonons, as the bare bands' conductivity masses, averaged over each edge's carriers at 300 K", "program": "The DFT code and BoltzTraP2 26.3.1"}, "notes": ["A carrier's mass is the harmonic mean over directions.", "The distance to the next band is the least at one k-point, among the states within 0.1 eV of the edge.", "The masses are averaged over magnetic domains.", "A density-of-states mass is that of one band with both spins which would hold as many carriers.", "The moments are held in their order, which a real crystal may have lost at 300 K. Another order, even of nearly the same energy, can halve or double a heavy mass.", "Values are capped at 50 mₑ. A heavier mass is only rough, and the interpolation's noise can make it far too light.", "These masses can depend strongly on the U, and with the same U two codes differed by a quarter in one of our tests. Real carriers in such a crystal may hop as small polarons, which are left out.", "In reality an actinide's 5f bands are much changed by spin–orbit coupling and by correlation, which are left out, so the figures for any edge that is made of them are only a rough guide.", "Coordinates of k are in the reciprocal axes of the conventional cell.", "The remaining notes are on the crystal's structure and ground state.", "The ground state's moments on uranium are the spins alone, without the orbital moments that spin–orbit coupling brings. The real moments on uranium, and their order, may be quite different, or they may vanish.", "In our tests on UO₂, CeO₂ and CeF₃, the gap in r²SCAN+U was about 1 to 3 eV too narrow (against the measured gaps in Chen and Kaltsoyannis, J. Phys. Chem. C 126, 11426, 2022; Lukens et al., Chemical Science, 2023; and Itoh et al., Journal of Luminescence, 2009).", "With spin–orbit coupling a gap in r²SCAN+U is usually too narrow, so it needn't be nearer the real one than the gap without.", "r²SCAN+U can choose the wrong magnetic order, or give one to a crystal that really has none."], "caution": "Some of these results are doubtful; see the notes after them.", "values": {"electron_mass_mₑ": "over 50", "electron_masses_by_direction_mₑ": {"in the ab plane": "over 50", "along c": "over 50"}, "electron_density_of_states_mass_mₑ": 31, "effective_density_of_conduction_states_at_300_K_per_cm3": 4.4e+21, "conduction_bottom_at": "zone-boundary point k = (0.5, 0, 0.5)", "distance_to_the_next_conduction_band_of_its_spin_eV": 0.0, "distance_to_the_conduction_bottom_of_the_other_spin_eV": 0.71, "hole_mass_mₑ": "over 50", "hole_masses_by_direction_mₑ": {"in the ab plane": "over 50", "along c": "over 50"}, "hole_density_of_states_mass_mₑ": 16, "effective_density_of_valence_states_at_300_K_per_cm3": 1.6e+21, "valence_top_at": "Γ", "distance_to_the_next_valence_band_of_its_spin_eV": 2.07, "distance_to_the_valence_top_of_the_other_spin_eV": 2.1}, "structure": {"cell": {"a": 6.444, "c": 12.258}, "sites": [["Cs", "2a", 0, 0, 0], ["Cs", "2c", 0, 0.5, 0.25], ["Rb", "2b", 0, 0, 0.5], ["U", "2d", 0, 0.5, 0.75], ["F", "16j", 0.1947, 0.3001, 0.6459]], "relaxed_in": "r²SCAN+U (U = 1 eV on uranium)", "starting_structure": "a calculated one from the Alexandria database"}, "ground_state": {"method": "r²SCAN+U", "program": "dft", "energy_above_hull_meV_per_atom": 10, "magnetic_order": "ferromagnetic", "kind_of_order_is_decided_in_this_method": false}, "notes_on_the_results": {"notes": ["Electrons, whose edge lies at the zone-boundary point k = (0.5, 0, 0.5): 190 mₑ in the ab plane and 870 along c, with a harmonic mean of 260. Their density-of-states mass, that of one band with both spins which would hold as many carriers as all their valleys do, is 31.3 mₑ. At the edge's own wavevector, the next band of its spin lies 0.03 eV higher. Among the states within 0.1 eV of the edge, that vertical distance falls to zero. The other spin's edge lies about 0.71 eV higher.", "Holes, whose edge lies at Γ: 91 mₑ in the ab plane and 630 along c, with a harmonic mean of 130. Their density-of-states mass, that of one band with both spins which would hold as many carriers as all their valleys do, is 16.1 mₑ. At the edge's own wavevector, the next band of its spin lies 2.14 eV lower. Among the states within 0.1 eV of the edge, that vertical distance falls to about 2.07 eV. The other spin's edge lies about 2.10 eV lower.", "HSE06 puts the conduction bottom at Γ, so the electrons' masses may differ from these.", "The gap of these bands, 1.70 eV, is well under HSE06's, 3.39, so their edges may be other states than the real ones, or have other shapes.", "The interpolation failed our checks on a uniform k-mesh of 200 points, so these masses are from one of 600, with any finer points near the band edges.", "The remaining notes are on the crystal's structure and ground state.", "The magnetic order is undecided, since the lowest states are too close to rank with confidence."], "on_the_method": {"known_error": "We have no test on magnets or on bands as narrow as its electrons' and holes', whose masses depend strongly on the functional and the U, and whose real carriers often hop as small polarons."}}, "run_times": {"this_property": ["r²SCAN+U single point with band energies, 8 runs (12 atoms, 144 k-points, spin-polarised): from 25 s (bands at 40 k-points) to 2.6 min (bands at 320 k-points) on 16 vCPUs (Intel Xeon), summing to 11 min.", "BoltzTraP2, band interpolation and Boltzmann transport, 2 runs (12 atoms, 4 bands): 4 s (40 irreducible k-points) and 4 s (110 irreducible k-points) on 4 vCPUs (Intel Xeon).", "Together these used 2.8 vCPU-hours."]}}